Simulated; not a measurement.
{"formula": "AgCoCl4", "space_group": "P2/c", "property": "relaxed structure and formation energy", "method": {"name": "r²SCAN+U+rVV10 (U = 2.3 eV on Co)", "program": "dft", "known_error": "On oxides and halides with a U in our tests, it missed measured formation enthalpies by 0.03 eV per atom and volumes by 2% on average. Its competing phases and elements may have used any of our builds. Put on one zero, their energies agreed within 0.13 meV per atom in nine of ten, but about one magnetic run in fifty ended in another state."}, "notes": ["A learned potential took the relaxation's first steps, and DFT finished it. No distortion of lower symmetry was looked for, except any that an order of spins or orbitals brings, so the crystal may be unstable against one.", "The hull is built from a list of measured and predicted phases of these elements, in the same method. Most of those were relaxed by a learned potential and then loosely by DFT, which in a few left the potential's cell as it was.", "The energies of the metals with a U, and of O₂, F₂ and Cl₂, each have a shift that is fitted to measured formation enthalpies.", "A label such as Cl1 counts that element's sites, in the structure's order.", "The formation energy is relative to fcc Ag, Co's fitted energy and Cl₂'s fitted energy.", "Our list of phases has no other structure of this formula, so none was compared.", "Its gap is called direct or indirect in the zone of the magnetic cell, which is twice as large as the crystal's primitive cell and folds its bands.", "r²SCAN+U+rVV10 can choose the wrong magnetic order, or give one to a crystal that really has none.", "With a U, an order of the d orbitals can distort a crystal far more than it really does."], "caution": "Some of these results are doubtful; see the notes after them.", "values": {"formation_energy_eV_per_atom": -0.759, "energy_above_hull_meV_per_atom": 16, "band_gap_eV": 0.35, "gap_is_direct": false, "least_direct_gap_eV": 0.43, "density_g_per_cm3": 3.83, "volume_Å3_per_atom": 22.27, "magnetic_order": "antiferromagnetic", "kind_of_order_is_decided_in_this_method": true, "net_moment_μB_per_formula_unit": 0.0, "dimensions_of_bonding": 2, "is_polar": false, "nearest_neighbours_Å": {"Co–Cl": 2.41, "Ag–Cl": 2.44}, "neighbours": {"Ag": "6 Cl (2 at 2.44, 2 at 2.51 and 2 at 2.88 Å) [AgCl₆ octahedron, uneven bonds, angles 79 to 101°]", "Co": "6 Cl (2 at 2.41, 2 at 2.48 and 2 at 2.50 Å) [CoCl₆ octahedron, angles 85 to 95°]", "Cl1": "2 Co at 2.48 and 2.50 Å and 1 Ag at 2.51 Å", "Cl2": "1 Co at 2.41 Å and 2 Ag at 2.44 and 2.88 Å"}, "shortest_distances_of_other_pairs_Å": {"Ag–Co": 3.56, "Ag–Ag": 3.67, "Co–Co": 3.67}, "lowest_mixture_of_other_formulas": [{"formula": "CoCl2", "space_group": "R-3m", "share_of_atoms": 0.5, "formation_energy_eV_per_atom": -1.06, "structure_is_from": "the Materials Project"}, {"formula": "Ag3Cl5", "space_group": "C2/m", "share_of_atoms": 0.444, "formation_energy_eV_per_atom": -0.551, "structure_is_by_analogy": true}, {"formula": "Cl2", "share_of_atoms": 0.056}], "energy_above_that_mixture_meV_per_atom": 16}, "structure": {"cell": {"a": 6.033, "b": 3.672, "c": 12.725, "beta": 108.53}, "sites": [["Ag", "2a", 0, 0, 0], ["Co", "2e", 0, 0.4333, 0.25], ["Cl", "4g", 0.2296, 0.069, 0.8674], ["Cl", "4g", 0.252, 0.4142, 0.1367]], "relaxed_in": "r²SCAN+U+rVV10 (U = 2.3 eV on Co)", "before_relaxation": {"source": "a calculated one from the Alexandria database", "space_group": "P-42c", "cell": {"a": 5.924, "c": 10.575}, "sites": [["Ag", "2e", 0, 0, 0], ["Co", "2b", 0.5, 0, 0.25], ["Cl", "8n", 0.2197, 0.2883, 0.6329]]}}, "notes_on_the_results": {"notes": ["The crystal's relaxation began in space group P-42c with 12 atoms in the primitive cell, and didn't keep that symmetry.", "Through its 6 Cl, Ag shares edges with 2 Ag and 4 Co. Through its 6 Cl, Co shares edges with 4 Ag and 2 Co.", "The strongest bonds, judged by their lengths, form layers, and the shortest contact between those is Cl–Cl at 3.43 Å.", "Occupations of the d shells' natural orbitals, out of 1 for each spin, with U = 2.3 eV on Co: Co, majority 1.00 × 5 and minority 0.99 × 2, 0.15, 0.12, 0.03.", "The electrons with a U may settle in several states, and this is the lowest that a search found in this cell. The orbitals with a U have less symmetry than the starting structure, and the atoms were free to follow.", "The crystal has moments on Ag, which has no U, and in our tests on such compounds the gap in r²SCAN+U+rVV10 was typically a third of HSE06's."]}, "run_times": {"relaxation_and_ground_state": ["The learned potential PET-OMat, first guess at the structure, which DFT may not use (12 atoms): 9 s on 4 vCPUs (AMD EPYC).", "r²SCAN+U+rVV10 single point, 15 runs (12 atoms): from 17 s (40 k-points, light settings) to 62 s (30 k-points, spin-polarised) on 4 vCPUs (Intel Xeon), summing to 9.2 min.", "r²SCAN+U+rVV10 single point, 35 runs (spin-polarised): from 5 s (24 atoms, 15 k-points, light settings) to 6.7 min (24 atoms, 192 k-points) on 16 vCPUs, summing to 17 min.", "r²SCAN+U+rVV10 search for the lowest filling of the orbitals, 3 runs (spin-polarised, light settings): from 54 s (24 atoms, 4 k-points) to 20 min (12 atoms, 18 k-points) on 4 vCPUs (Intel Xeon), summing to 35 min.", "r²SCAN+U+rVV10 relaxation, 28 runs (spin-polarised): from 17 s (12 atoms, 144 k-points, 2 steps) to 26 min (24 atoms, 192 k-points, 30 steps) on 16 vCPUs (Intel Xeon), summing to 1.7 h.", "r²SCAN+U+rVV10 single point, 5 runs (12 atoms, 64 k-points, light settings): from 30 s to 1.7 min (spin-polarised) on 4 vCPUs (Intel Xeon), summing to 7.2 min.", "r²SCAN+U+rVV10 single point, 14 runs (spin-polarised): from 88 s (12 atoms, 64 k-points, light settings) to 5.0 min (24 atoms, 32 k-points, light settings) on 16 vCPUs (Intel Xeon), summing to 40 min.", "r²SCAN+U+rVV10 single point with band energies, 3 runs (24 atoms, 72 k-points, spin-polarised): from 48 s (bands at 19 k-points) to 86 s (bands at 50 k-points) on 16 vCPUs (Intel Xeon), summing to 3.5 min.", "Together these used 46 vCPU-hours."]}}